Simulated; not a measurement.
{"formula": "UPb3", "space_group": "Pm-3m", "property": "electric field gradients and quadrupole couplings", "method": {"name": "r²SCAN", "program": "dft", "known_error": "In our tests on 74 crystals, none a known magnet or with a U, 83 quadrupole couplings lay typically 10% from the measured ones, but small ones can be far off, and in four salts with nearly degenerate d orbitals Fe's Mössbauer splittings were mostly 1.6 to 3 times too large."}, "notes": ["The gradients are for atoms at rest. Vzz is the tensor's principal value of largest size.", "Spin–orbit coupling is left out, which can move the gradients at and beside U and Pb. In our tests it moved some heavy elements' by next to nothing, and Bi's in Bi₂Se₃ by over half.", "We haven't compared a gradient at Pb with measurement, so the known error doesn't cover it.", "The remaining notes are on the crystal's structure and ground state.", "A partly filled 5f shell has several states in r²SCAN, and a calculation can end in one that is up to 0.1 eV per atom above the lowest, with another gap and another ranking of the magnetic orders. In our tests, r²SCAN's volumes for metals with moments on uranium ran from 4% too small to 7% too large.", "DFT can miss strong correlation in the 5f bands of uranium, so the real states at the Fermi level may be quite different.", "r²SCAN can give a metal moments that are too large, or that the real one lacks, and can choose the wrong order."], "caution": "The crystal's structure or ground state is in some doubt; see the notes after the results.", "structure": {"cell": {"a": 4.859}, "sites": [["U", "1a", 0, 0, 0], ["Pb", "3c", 0, 0.5, 0.5]], "relaxed_in": "r²SCAN", "starting_structure": "a measured one from the Crystallography Open Database"}, "values": {"sites": {"U": {"Vzz_1e21_V_per_m2": null}, "Pb": {"Vzz_1e21_V_per_m2": 42.4, "asymmetry": 0.0, "Vzz_axis": "along ⟨100⟩"}}}, "ground_state": {"method": "r²SCAN", "program": "dft", "energy_above_hull_meV_per_atom": 0, "magnetic_order": "antiferromagnetic", "kind_of_order_is_decided_in_this_method": false}, "notes_on_the_results": {"notes": ["In 10²¹ V/m², Vzz comes out as −1.46 (asymmetry 0.00) at U. That isn't given as a value, since the f shell may be partly filled, and this calculation can't be relied on for which of its orbitals are filled.", "Among the atoms of Pb, Vzz lies along 3 different directions.", "By Löwdin's projections, Pb's p orbital along the axis of Vzz holds 0.68 electrons, and the two across it 0.87 each on average. These counts move charge from anions to cations, so they compare only between sites with like neighbours, and to about 0.03 electron. In our tests an imbalance of under 0.2 electron followed the gradient poorly.", "The gradients are those of the magnetic state, whose order, uneven filling of the orbitals or slight distortion can give a site a gradient or an asymmetry that the structure's symmetry forbids. Where it makes a site's atoms differ, the largest is given. Vzz runs from +40.8 to +42.4 at Pb.", "The remaining notes are on the crystal's structure and ground state.", "The ground state's moments on uranium are the spins alone, without the orbital moments that spin–orbit coupling brings. The real moments on uranium, and their order, may be quite different, and in many such metals they vanish.", "Relaxing the crystal in its magnetic order failed or led to another order, so its structure is not its own minimum.", "Its orders lie further apart than couplings of spins could put them, mostly by their fillings of the 5f orbitals, so the order is in doubt."]}, "run_times": {"this_property": ["r²SCAN single point with electric field gradients, 2 runs (8 atoms, spin-polarised): 30 s (800 k-points) and 49 s (1,764 k-points) on 16 vCPUs (AMD EPYC).", "r²SCAN single point (8 atoms, 350 k-points, spin-polarised): 37 s on 4 vCPUs (AMD EPYC).", "Together these used 24 vCPU-minutes."]}}